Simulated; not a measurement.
{"material": "amorphous Ga₂O₃ on SiGe₃", "family": "amorphous insulators on silicon, germanium and other cubic channels", "design": {"channel": "SiGe3", "host": "Ga", "guest": null, "share": 0.3, "nitrogen": 0}, "what": "one periodic stack of amorphous Ga₂O₃ and SiGe₃(001), with two interfaces", "formula": "Ga58Ge64O103Si24", "method": "A stack is periodic, with two abrupt interfaces on SiGe₃(001), and has no native oxide, interlayer, hydrogen or fixed charge. The insulator has just enough extra anions to take the electrons of the faces' cut bonds. The channel is an unstrained, ordered cell of eight atoms, and not a random alloy. The insulator was melted and quenched between the faces by the learned potential PET-MAD, with every mass set to 25 u, under restraints that keep the channel whole, its back bonds free of anions, the anions apart and the film unpolarised. Then r²SCAN relaxed it for up to about eight steps at one k-point, with the channel's inner planes held, and lined up the two sides by the potentials at their atoms. The insulator's edges are medians over 6 cells of the glass alone, which PET-MAD quenched and r²SCAN relaxed. They are from PBE0 with 1/ε∞ of exact exchange, in one snapshot of PET-MAD's zero-point and 300 K vibrations. The channel's edges are HSE06's at r²SCAN's lattice, with the valence edge raised as spin–orbit coupling raises r²SCAN's. The code is our DFT code, but for the channel's lattice and spin–orbit shift and the glass's ε∞, which are VASP's.", "check_against_measurements": {"summary": "This method failed its check, against internal photoemission from one group on 12 channels and photoemission from seven groups on silicon. Between channels, a change in the insulator's conduction edge over the channel's valence edge was 0.68 eV off (root mean square), where 0.5 was allowed and predicting no change gives 0.70. A change of insulator was 0.69 eV off for electrons, against 0.64, and 0.87 for holes, against 0.92. Without silica, both were about twice as far off as predicting no change. Against internal photoemission, the conduction edges of insulators other than silica lay 0.5 eV too low on silicon, on average, and 0.5 eV too high on germanium. Barriers for holes were 0.7 eV too high on average, and Al₂O₃'s and HfO₂'s on silicon 0.9 to 2.3 eV too high. Nine of the alloy channels weren't compared, SiGe among them. The channel's gap, which the barrier for electrons subtracts, is unchecked, as are the density, the permittivity and the bonds.", "properties": {}}, "caveats": ["The potential feels no long-range field, and it sets where the ions near the interface end up, and so the interface's dipole. Melting eight pairs again in r²SCAN moved their mean barriers by up to 0.7 eV, and the standard errors leave that out.", "A stack has a gap if r²SCAN gives it over 0.3 eV at its one k-point. The others are averaged in, and the mean is unsound if they are the majority.", "By our own rule, a cell is partly crystallised if its cations' strongest Bragg peak is over half a perfect crystal's. Glassy ones have 0.15 to 0.4 of it, and some lie between.", "The hybrid's gaps of these glasses can miss those of real films by about 2 eV either way. Silica's is 9.9 eV against a measured 8.9 (Afanas'ev and Stesmans, 2000)."], "this_stack": {"electron_barrier_ev": -0.569, "hole_barrier_ev": 4.437, "r2scan_gap_at_one_k_point_ev": 0.062}, "mean_of_all_stacks": {"electron_barrier_ev": -0.103, "hole_barrier_ev": 3.971, "percent_with_a_gap": 50.0}, "partly_crystallised": false, "strongest_bragg_peak_of_the_cations": 0.182, "mean_atom_of_the_channel_faces": {"bonds_to_insulator_anions": 2.062, "bonds_to_insulator_cations": 0.0, "bonds_along_the_face": 0.0, "share_with_under_four_bonds": 0.0}, "largest_force_left_ev_angstrom": 0.411, "quench_ps": 14.7, "structure_from_learned_potential": {"lattice_angstrom": [[11.229, 0.0, 0.0], [0.0, 11.229, 0.0], [0.0, 0.0, 33.302]], "sites_fractional": [["Ge", 0.9761, 0.982, 0.4132], ["Ge", 0.2684, 0.2742, 0.421], ["Ge", 0.0306, 0.5398, 0.4211], ["Ge", 0.2454, 0.7661, 0.4329], ["Ge", 0.5333, 0.029, 0.424], ["Ge", 0.7368, 0.2447, 0.4168], ["Ge", 0.4831, 0.4853, 0.4208], ["Ge", 0.7627, 0.7645, 0.4219], ["Ge", 0.3766, 0.1232, 0.3814], ["Ge", 0.3656, 0.6317, 0.3814], ["Ge", 0.8669, 0.1258, 0.3748], ["Ge", 0.8724, 0.6257, 0.3789], ["Si", 0.1313, 0.386, 0.3797], ["Si", 0.1335, 0.8767, 0.3782], ["Si", 0.6215, 0.3797, 0.3767], ["Si", 0.6269, 0.8803, 0.3802], ["Si", 0.2525, 0.0011, 0.3382], ["Si", 0.2524, 0.5034, 0.3372], ["Si", 0.746, 0.9966, 0.3361], ["Si", 0.75, 0.4984, 0.3376], ["Ge", 0.0033, 0.2561, 0.3389], ["Ge", 0.0045, 0.7519, 0.3377], ["Ge", 0.4993, 0.25, 0.3374], ["Ge", 0.4996, 0.7518, 0.3397], ["Ge", 0.1264, 0.1236, 0.295], ["Ge", 0.3736, 0.3764, 0.295], ["Ge", 0.1264, 0.6236, 0.295], ["Ge", 0.3736, 0.8764, 0.295], ["Ge", 0.6264, 0.1236, 0.295], ["Ge", 0.8736, 0.3764, 0.295], ["Ge", 0.6264, 0.6236, 0.295], ["Ge", 0.8736, 0.8764, 0.295], ["Ge", 0.0014, 0.9986, 0.252], ["Ge", 0.2486, 0.2514, 0.252], ["Ge", 0.0014, 0.4986, 0.252], ["Ge", 0.2486, 0.7514, 0.252], ["Ge", 0.5014, 0.9986, 0.252], ["Ge", 0.7486, 0.2514, 0.252], ["Ge", 0.5014, 0.4986, 0.252], ["Ge", 0.7486, 0.7514, 0.252], ["Ge", 0.3736, 0.1236, 0.2098], ["Ge", 0.3736, 0.6236, 0.2098], ["Ge", 0.8736, 0.1236, 0.2098], ["Ge", 0.8736, 0.6236, 0.2098], ["Si", 0.1264, 0.3764, 0.2098], ["Si", 0.1264, 0.8764, 0.2098], ["Si", 0.6264, 0.3764, 0.2098], ["Si", 0.6264, 0.8764, 0.2098], ["Si", 0.2486, 0.9986, 0.1686], ["Si", 0.2486, 0.4986, 0.1686], ["Si", 0.7486, 0.9986, 0.1686], ["Si", 0.7486, 0.4986, 0.1686], ["Ge", 0.0014, 0.2514, 0.1686], ["Ge", 0.0014, 0.7514, 0.1686], ["Ge", 0.5014, 0.2514, 0.1686], ["Ge", 0.5014, 0.7514, 0.1686], ["Ge", 0.1264, 0.1236, 0.1264], ["Ge", 0.3736, 0.3764, 0.1264], ["Ge", 0.1264, 0.6236, 0.1264], ["Ge", 0.3736, 0.8764, 0.1264], ["Ge", 0.6264, 0.1236, 0.1264], ["Ge", 0.8736, 0.3764, 0.1264], ["Ge", 0.6264, 0.6236, 0.1264], ["Ge", 0.8736, 0.8764, 0.1264], ["Ge", 0.0018, 0.004, 0.082], ["Ge", 0.2484, 0.2478, 0.0805], ["Ge", 0.0051, 0.4941, 0.0803], ["Ge", 0.2515, 0.7488, 0.0837], ["Ge", 0.5111, 0.9965, 0.0812], ["Ge", 0.7493, 0.2512, 0.0825], ["Ge", 0.5031, 0.5004, 0.082], ["Ge", 0.7499, 0.7465, 0.0818], ["Ge", 0.3828, 0.121, 0.0398], ["Ge", 0.3649, 0.6151, 0.0401], ["Ge", 0.8483, 0.1026, 0.0398], ["Ge", 0.8728, 0.6177, 0.039], ["Si", 0.124, 0.3656, 0.0343], ["Si", 0.143, 0.8846, 0.043], ["Si", 0.637, 0.3869, 0.0397], ["Si", 0.6413, 0.8756, 0.0362], ["Si", 0.2914, 0.971, 0.9984], ["Si", 0.2696, 0.4753, 0.9944], ["Si", 0.7821, 0.9013, 0.9808], ["Si", 0.7791, 0.4764, 0.9919], ["Ge", 0.9614, 0.244, 0.997], ["Ge", 0.0027, 0.7653, 0.0077], ["Ge", 0.4903, 0.2783, 0.0014], ["Ge", 0.485, 0.7545, 0.0003], ["O", 0.5706, 0.808, 0.7996], ["Ga", 0.5812, 0.1895, 0.9064], ["O", 0.4753, 0.1321, 0.7919], ["O", 0.9158, 0.7624, 0.6335], ["O", 0.927, 0.5348, 0.746], ["Ga", 0.8774, 0.4091, 0.4906], ["O", 0.9837, 0.8035, 0.5107], ["Ga", 0.1013, 0.0451, 0.5868], ["Ga", 0.6067, 0.3735, 0.6098], ["Ga", 0.377, 0.2248, 0.5741], ["O", 0.7032, 0.776, 0.8831], ["O", 0.9393, 0.6526, 0.8935], ["Ga", 0.4388, 0.208, 0.6605], ["O", 0.3491, 0.8456, 0.6618], ["O", 0.5661, 0.3274, 0.7499], ["O", 0.2013, 0.7437, 0.6095], ["Ga", 0.5841, 0.0159, 0.6034], ["O", 0.3807, 0.8656, 0.9834], ["Ga", 0.3534, 0.6462, 0.7594], ["Ga", 0.0943, 0.5474, 0.7336], ["Ga", 0.6465, 0.5986, 0.4978], ["Ga", 0.9417, 0.4001, 0.6656], ["O", 0.9418, 0.1695, 0.8714], ["Ga", 0.067, 0.232, 0.903], ["O", 0.2479, 0.0404, 0.9592], ["O", 0.9572, 0.5185, 0.8251], ["O", 0.8368, 0.3213, 0.4482], ["O", 0.2298, 0.5336, 0.9509], ["Ga", 0.823, 0.4146, 0.5701], ["O", 0.0844, 0.4031, 0.6963], ["Ga", 0.6049, 0.7797, 0.7471], ["Ga", 0.6071, 0.7996, 0.5644], ["O", 0.432, 0.1264, 0.8867], ["O", 0.5671, 0.3003, 0.8596], ["Ga", 0.8046, 0.2337, 0.8512], ["O", 0.7604, 0.4874, 0.5209], ["O", 0.8802, 0.8664, 0.4306], ["O", 0.1762, 0.8979, 0.8319], ["O", 0.0196, 0.0422, 0.459], ["O", 0.9492, 0.3922, 0.6101], ["O", 0.4662, 0.7104, 0.7238], ["Ga", 0.4386, 0.6056, 0.9064], ["Ga", 0.3381, 0.8648, 0.6048], ["O", 0.3709, 0.4767, 0.8856], ["Ga", 0.3627, 0.6897, 0.6788], ["O", 0.1959, 0.2371, 0.4661], ["Ga", 0.804, 0.5991, 0.7091], ["Ga", 0.2228, 0.1635, 0.5118], ["Ga", 0.19, 0.8687, 0.778], ["O", 0.3747, 0.7118, 0.4592], ["O", 0.8823, 0.9883, 0.684], ["O", 0.5924, 0.5849, 0.8792], ["Ga", 0.1893, 0.2738, 0.698], ["O", 0.1327, 0.0412, 0.5316], ["O", 0.766, 0.2093, 0.7999], ["O", 0.3662, 0.868, 0.5462], ["O", 0.087, 0.7068, 0.776], ["O", 0.7128, 0.7019, 0.668], ["O", 0.9353, 0.9253, 0.8847], ["O", 0.4465, 0.3701, 0.5894], ["Ga", 0.0277, 0.0011, 0.71], ["Ga", 0.3623, 0.1135, 0.7504], ["Ga", 0.7888, 0.6359, 0.6248], ["O", 0.7117, 0.0655, 0.6353], ["O", 0.4331, 0.5078, 0.7732], ["O", 0.7618, 0.7418, 0.575], ["Ga", 0.2632, 0.9793, 0.6815], ["Ga", 0.6775, 0.6719, 0.9308], ["O", 0.7287, 0.7117, 0.4697], ["Ga", 0.8213, 0.8244, 0.6794], ["O", 0.7019, 0.6445, 0.7538], ["O", 0.9243, 0.8975, 0.9906], ["O", 0.3031, 0.3032, 0.8266], ["Ga", 0.6257, 0.1965, 0.7762], ["O", 0.2907, 0.2673, 0.7425], ["O", 0.0026, 0.63, 0.559], ["O", 0.1236, 0.6578, 0.4443], ["O", 0.0151, 0.9048, 0.5876], ["O", 0.8709, 0.3693, 0.9804], ["Ga", 0.8611, 0.7838, 0.8685], ["O", 0.3811, 0.3863, 0.9838], ["Ga", 0.0988, 0.9497, 0.8782], ["Ga", 0.8326, 0.5781, 0.7929], ["O", 0.2223, 0.6435, 0.5272], ["Ga", 0.6021, 0.4883, 0.7589], ["O", 0.5603, 0.5047, 0.4654], ["O", 0.7541, 0.7703, 0.9643], ["O", 0.7977, 0.3907, 0.8746], ["O", 0.0562, 0.6804, 0.9676], ["O", 0.9935, 0.1671, 0.6004], ["O", 0.5353, 0.6916, 0.5298], ["O", 0.223, 0.2748, 0.9243], ["Ga", 0.3634, 0.7308, 0.513], ["O", 0.2107, 0.2454, 0.5628], ["O", 0.7084, 0.503, 0.602], ["O", 0.9505, 0.35, 0.5368], ["O", 0.1344, 0.1193, 0.6925], ["O", 0.5559, 0.2326, 0.9561], ["O", 0.1157, 0.8889, 0.6809], ["O", 0.3974, 0.0897, 0.6946], ["Ga", 0.43, 0.2201, 0.8402], ["Ga", 0.2916, 0.1274, 0.9168], ["Ga", 0.4611, 0.9895, 0.5202], ["O", 0.721, 0.1347, 0.8866], ["Ga", 0.0946, 0.6904, 0.9163], ["O", 0.1809, 0.8252, 0.9036], ["O", 0.4233, 0.7442, 0.8731], ["O", 0.5163, 0.6794, 0.9499], ["Ga", 0.2698, 0.7711, 0.8544], ["O", 0.8883, 0.5503, 0.6634], ["O", 0.3013, 0.3035, 0.6551], ["Ga", 0.3149, 0.3888, 0.7817], ["O", 0.0661, 0.4034, 0.8927], ["O", 0.1745, 0.6294, 0.8644], ["Ga", 0.0703, 0.821, 0.6336], ["O", 0.6058, 0.9723, 0.5486], ["O", 0.3812, 0.3729, 0.4367], ["O", 0.9767, 0.1738, 0.947], ["O", 0.4752, 0.9628, 0.4674], ["O", 0.2087, 0.8597, 0.4747], ["Ga", 0.0669, 0.3244, 0.5786], ["O", 0.5696, 0.3062, 0.6593], ["O", 0.5206, 0.8612, 0.6089], ["O", 0.0323, 0.9391, 0.7617], ["O", 0.1607, 0.0967, 0.8837], ["O", 0.6374, 0.1402, 0.4408], ["O", 0.6981, 0.4668, 0.711], ["Ga", 0.9314, 0.4878, 0.8795], ["O", 0.2741, 0.9733, 0.7439], ["O", 0.181, 0.4894, 0.7791], ["O", 0.6823, 0.8902, 0.7136], ["O", 0.2382, 0.0022, 0.6164], ["Ga", 0.9486, 0.7974, 0.769], ["O", 0.7303, 0.5268, 0.9494], ["Ga", 0.1584, 0.6146, 0.5784], ["O", 0.3051, 0.7527, 0.7964], ["Ga", 0.0661, 0.6571, 0.5015], ["Ga", 0.2324, 0.4298, 0.9073], ["O", 0.73, 0.2763, 0.5868], ["O", 0.1847, 0.4621, 0.5964], ["O", 0.9001, 0.7506, 0.7199], ["Ga", 0.8336, 0.1891, 0.6214], ["O", 0.7596, 0.0082, 0.95], ["O", 0.987, 0.5226, 0.4738], ["Ga", 0.6473, 0.4445, 0.8582], ["Ga", 0.104, 0.5884, 0.8169], ["Ga", 0.9231, 0.7812, 0.5641], ["O", 0.2431, 0.6238, 0.7152], ["O", 0.3858, 0.1372, 0.527], ["Ga", 0.5754, 0.7453, 0.8483], ["Ga", 0.3269, 0.4457, 0.6248], ["O", 0.8325, 0.2731, 0.6713], ["O", 0.4634, 0.1305, 0.6103], ["O", 0.8584, 0.7455, 0.8124], ["Ga", 0.724, 0.0345, 0.6925], ["O", 0.3968, 0.5794, 0.641], ["Ga", 0.6803, 0.3093, 0.7019], ["Ga", 0.0748, 0.9323, 0.4939], ["O", 0.6686, 0.1529, 0.722], ["O", 0.6948, 0.4894, 0.8069], ["Ga", 0.8616, 0.0733, 0.9137]]}, "structure_after_r2scan": {"lattice_angstrom": [[11.229, 0.0, 0.0], [0.0, 11.229, 0.0], [0.0, 0.0, 33.302]], "sites_fractional": [["Ge", 0.9744, 0.9835, 0.4144], ["Ge", 0.2655, 0.2777, 0.4226], ["Ge", 0.0136, 0.5293, 0.4164], ["Ge", 0.2458, 0.746, 0.4216], ["Ge", 0.5259, 0.0317, 0.4249], ["Ge", 0.7306, 0.2434, 0.4197], ["Ge", 0.4817, 0.4806, 0.4215], ["Ge", 0.7662, 0.7687, 0.4227], ["Ge", 0.3736, 0.1276, 0.3823], ["Ge", 0.371, 0.6228, 0.3793], ["Ge", 0.8623, 0.1268, 0.3768], ["Ge", 0.8626, 0.6268, 0.3767], ["Si", 0.1283, 0.3806, 0.3796], ["Si", 0.133, 0.8842, 0.3789], ["Si", 0.6193, 0.3773, 0.3781], ["Si", 0.627, 0.8837, 0.3823], ["Si", 0.2537, 0.0036, 0.3379], ["Si", 0.2501, 0.5005, 0.3368], ["Si", 0.7455, 0.9973, 0.3366], ["Si", 0.7451, 0.4948, 0.3368], ["Ge", 0.0004, 0.2524, 0.3386], ["Ge", 0.005, 0.7531, 0.338], ["Ge", 0.4991, 0.2496, 0.3374], ["Ge", 0.5023, 0.7531, 0.3397], ["Ge", 0.1264, 0.1236, 0.295], ["Ge", 0.3736, 0.3764, 0.295], ["Ge", 0.1264, 0.6236, 0.295], ["Ge", 0.3736, 0.8764, 0.295], ["Ge", 0.6264, 0.1236, 0.295], ["Ge", 0.8736, 0.3764, 0.295], ["Ge", 0.6264, 0.6236, 0.295], ["Ge", 0.8736, 0.8764, 0.295], ["Ge", 0.0014, 0.9986, 0.252], ["Ge", 0.2486, 0.2514, 0.252], ["Ge", 0.0014, 0.4986, 0.252], ["Ge", 0.2486, 0.7514, 0.252], ["Ge", 0.5014, 0.9986, 0.252], ["Ge", 0.7486, 0.2514, 0.252], ["Ge", 0.5014, 0.4986, 0.252], ["Ge", 0.7486, 0.7514, 0.252], ["Ge", 0.3736, 0.1236, 0.2098], ["Ge", 0.3736, 0.6236, 0.2098], ["Ge", 0.8736, 0.1236, 0.2098], ["Ge", 0.8736, 0.6236, 0.2098], ["Si", 0.1264, 0.3764, 0.2098], ["Si", 0.1264, 0.8764, 0.2098], ["Si", 0.6264, 0.3764, 0.2098], ["Si", 0.6264, 0.8764, 0.2098], ["Si", 0.2486, 0.9986, 0.1686], ["Si", 0.2486, 0.4986, 0.1686], ["Si", 0.7486, 0.9986, 0.1686], ["Si", 0.7486, 0.4986, 0.1686], ["Ge", 0.0014, 0.2514, 0.1686], ["Ge", 0.0014, 0.7514, 0.1686], ["Ge", 0.5014, 0.2514, 0.1686], ["Ge", 0.5014, 0.7514, 0.1686], ["Ge", 0.1264, 0.1236, 0.1264], ["Ge", 0.3736, 0.3764, 0.1264], ["Ge", 0.1264, 0.6236, 0.1264], ["Ge", 0.3736, 0.8764, 0.1264], ["Ge", 0.6264, 0.1236, 0.1264], ["Ge", 0.8736, 0.3764, 0.1264], ["Ge", 0.6264, 0.6236, 0.1264], ["Ge", 0.8736, 0.8764, 0.1264], ["Ge", 0.9985, 0.0054, 0.0823], ["Ge", 0.2458, 0.2485, 0.082], ["Ge", 0.0021, 0.4951, 0.0812], ["Ge", 0.2476, 0.7517, 0.0845], ["Ge", 0.509, 0.9965, 0.0823], ["Ge", 0.7486, 0.2528, 0.0834], ["Ge", 0.5015, 0.5015, 0.0836], ["Ge", 0.7477, 0.7475, 0.0825], ["Ge", 0.3776, 0.1193, 0.0419], ["Ge", 0.3608, 0.6144, 0.0428], ["Ge", 0.84, 0.0999, 0.0406], ["Ge", 0.8686, 0.6175, 0.0395], ["Si", 0.1179, 0.3637, 0.0362], ["Si", 0.1349, 0.8833, 0.0429], ["Si", 0.632, 0.3857, 0.0415], ["Si", 0.6338, 0.8737, 0.0373], ["Si", 0.2813, 0.9747, 0.0006], ["Si", 0.2686, 0.4697, 0.0001], ["Si", 0.7688, 0.8998, 0.9822], ["Si", 0.7668, 0.4791, 0.9942], ["Ge", 0.9489, 0.2475, 0.0004], ["Ge", 0.9959, 0.7633, 0.0071], ["Ge", 0.4873, 0.2729, 0.0052], ["Ge", 0.4731, 0.7566, 0.003], ["O", 0.543, 0.8157, 0.801], ["Ga", 0.5552, 0.1973, 0.908], ["O", 0.4466, 0.1411, 0.7931], ["O", 0.8928, 0.7802, 0.6439], ["O", 0.9041, 0.5491, 0.7494], ["Ga", 0.8619, 0.4238, 0.4914], ["O", 0.9501, 0.8025, 0.5136], ["Ga", 0.0752, 0.0493, 0.5878], ["Ga", 0.5886, 0.3888, 0.6099], ["Ga", 0.3576, 0.2339, 0.573], ["O", 0.6711, 0.7869, 0.8848], ["O", 0.9034, 0.6681, 0.8946], ["Ga", 0.4143, 0.2209, 0.66], ["O", 0.3194, 0.8523, 0.663], ["O", 0.5358, 0.3378, 0.7517], ["O", 0.1713, 0.7476, 0.6099], ["Ga", 0.556, 0.0226, 0.6042], ["O", 0.3717, 0.8697, 0.9862], ["Ga", 0.3232, 0.6554, 0.7612], ["Ga", 0.0672, 0.5482, 0.7337], ["Ga", 0.635, 0.6127, 0.4983], ["Ga", 0.9173, 0.4051, 0.667], ["O", 0.9171, 0.1852, 0.8737], ["Ga", 0.0412, 0.2471, 0.9059], ["O", 0.2363, 0.0457, 0.9617], ["O", 0.9291, 0.5309, 0.828], ["O", 0.8263, 0.3172, 0.4537], ["O", 0.2331, 0.5361, 0.9582], ["Ga", 0.8091, 0.4348, 0.5717], ["O", 0.0577, 0.407, 0.6992], ["Ga", 0.5742, 0.7874, 0.7479], ["Ga", 0.5854, 0.8046, 0.5665], ["O", 0.4043, 0.1391, 0.8891], ["O", 0.5385, 0.3103, 0.8624], ["Ga", 0.778, 0.2432, 0.8531], ["O", 0.7495, 0.5024, 0.5226], ["O", 0.8996, 0.8519, 0.4328], ["O", 0.162, 0.9228, 0.8324], ["O", 0.0022, 0.0496, 0.4615], ["O", 0.9292, 0.3904, 0.6126], ["O", 0.4346, 0.7195, 0.7254], ["Ga", 0.4099, 0.6158, 0.9096], ["Ga", 0.3095, 0.869, 0.6053], ["O", 0.3345, 0.4949, 0.8863], ["Ga", 0.3324, 0.6976, 0.6801], ["O", 0.1845, 0.241, 0.4667], ["Ga", 0.7794, 0.6067, 0.7111], ["Ga", 0.2014, 0.1652, 0.5123], ["Ga", 0.1637, 0.8814, 0.779], ["O", 0.3459, 0.7193, 0.4629], ["O", 0.8501, 0.9999, 0.6893], ["O", 0.5652, 0.5915, 0.8823], ["Ga", 0.1668, 0.2823, 0.6982], ["O", 0.1128, 0.042, 0.5333], ["O", 0.7328, 0.2133, 0.803], ["O", 0.3338, 0.8762, 0.5461], ["O", 0.059, 0.7306, 0.7816], ["O", 0.6936, 0.7021, 0.6708], ["O", 0.9084, 0.9392, 0.8838], ["O", 0.425, 0.3792, 0.5903], ["Ga", 0.9999, 0.0138, 0.7109], ["Ga", 0.3343, 0.1241, 0.7508], ["Ga", 0.7851, 0.6496, 0.6269], ["O", 0.6834, 0.0764, 0.6359], ["O", 0.4041, 0.5179, 0.7753], ["O", 0.7388, 0.7693, 0.5832], ["Ga", 0.2362, 0.9894, 0.6814], ["Ga", 0.6558, 0.6725, 0.9322], ["O", 0.7286, 0.7186, 0.4705], ["Ga", 0.79, 0.8348, 0.684], ["O", 0.6686, 0.6505, 0.7556], ["O", 0.9117, 0.8927, 0.991], ["O", 0.2764, 0.3129, 0.8284], ["Ga", 0.5964, 0.2061, 0.7767], ["O", 0.2608, 0.2771, 0.7446], ["O", 0.9413, 0.635, 0.5814], ["O", 0.114, 0.6487, 0.434], ["O", 0.9873, 0.9096, 0.589], ["O", 0.8623, 0.3748, 0.9834], ["Ga", 0.8271, 0.8, 0.8695], ["O", 0.3754, 0.3774, 0.9887], ["Ga", 0.0715, 0.9686, 0.8764], ["Ga", 0.8045, 0.5904, 0.795], ["O", 0.1614, 0.6513, 0.5275], ["Ga", 0.5759, 0.4964, 0.7609], ["O", 0.5635, 0.5103, 0.4645], ["O", 0.7384, 0.7706, 0.964], ["O", 0.7714, 0.4006, 0.8767], ["O", 0.0431, 0.6805, 0.9649], ["O", 0.9687, 0.1708, 0.6004], ["O", 0.5357, 0.693, 0.5328], ["O", 0.1963, 0.2867, 0.9287], ["Ga", 0.2773, 0.766, 0.5092], ["O", 0.1899, 0.2492, 0.5636], ["O", 0.6965, 0.5151, 0.6058], ["O", 0.9376, 0.3701, 0.5383], ["O", 0.1086, 0.1299, 0.6935], ["O", 0.5502, 0.2278, 0.9593], ["O", 0.0886, 0.9014, 0.6826], ["O", 0.3698, 0.1042, 0.695], ["Ga", 0.403, 0.2287, 0.8416], ["Ga", 0.2648, 0.1394, 0.9198], ["Ga", 0.4423, 0.9923, 0.52], ["O", 0.6977, 0.1447, 0.8895], ["Ga", 0.0586, 0.7137, 0.9136], ["O", 0.1499, 0.846, 0.9036], ["O", 0.395, 0.755, 0.8759], ["O", 0.4967, 0.6822, 0.9522], ["Ga", 0.244, 0.7878, 0.8554], ["O", 0.8754, 0.5582, 0.6677], ["O", 0.277, 0.3169, 0.6561], ["Ga", 0.2861, 0.3991, 0.7835], ["O", 0.0385, 0.4203, 0.8984], ["O", 0.1414, 0.6509, 0.8653], ["Ga", 0.0445, 0.8287, 0.6354], ["O", 0.5816, 0.9784, 0.5503], ["O", 0.376, 0.3757, 0.441], ["O", 0.9563, 0.1793, 0.9492], ["O", 0.4536, 0.9682, 0.4672], ["O", 0.1516, 0.8333, 0.4774], ["Ga", 0.048, 0.3317, 0.5789], ["O", 0.5463, 0.3196, 0.6595], ["O", 0.489, 0.8689, 0.6093], ["O", 0.0062, 0.9543, 0.7632], ["O", 0.1345, 0.1127, 0.8865], ["O", 0.6293, 0.1409, 0.444], ["O", 0.6828, 0.4688, 0.716], ["Ga", 0.9033, 0.5007, 0.8823], ["O", 0.2494, 0.9827, 0.7445], ["O", 0.1526, 0.5024, 0.7812], ["O", 0.6451, 0.9008, 0.7138], ["O", 0.2105, 0.0064, 0.6182], ["Ga", 0.9201, 0.8154, 0.7725], ["O", 0.715, 0.5295, 0.9518], ["Ga", 0.1061, 0.6209, 0.5795], ["O", 0.2792, 0.7636, 0.7981], ["Ga", 0.0474, 0.6862, 0.4859], ["Ga", 0.2058, 0.4432, 0.9133], ["O", 0.7103, 0.2921, 0.5869], ["O", 0.1579, 0.4704, 0.5952], ["O", 0.86, 0.7631, 0.7265], ["Ga", 0.8099, 0.201, 0.6206], ["O", 0.746, 0.0091, 0.9523], ["O", 0.9665, 0.5387, 0.4705], ["Ga", 0.6206, 0.453, 0.8601], ["Ga", 0.0739, 0.6031, 0.8179], ["Ga", 0.8929, 0.788, 0.5652], ["O", 0.2108, 0.6348, 0.7175], ["O", 0.3648, 0.1394, 0.5278], ["Ga", 0.5448, 0.7555, 0.8502], ["Ga", 0.3009, 0.456, 0.623], ["O", 0.8064, 0.2794, 0.6719], ["O", 0.4373, 0.1396, 0.6111], ["O", 0.8271, 0.7574, 0.8146], ["Ga", 0.6917, 0.0451, 0.6926], ["O", 0.3686, 0.5842, 0.6441], ["Ga", 0.6563, 0.3173, 0.7017], ["Ga", 0.0386, 0.9375, 0.4973], ["O", 0.6419, 0.1636, 0.7235], ["O", 0.6687, 0.4978, 0.8092], ["Ga", 0.8387, 0.0855, 0.9162]]}, "definitions": "The barrier for holes is the channel's valence edge less the insulator's, and that for electrons is the insulator's conduction edge less the channel's. By our own rule, the glass's valence edge passes over one filled level for every 20 anions, which in oxides usually puts it 0.2 to 0.7 eV under the highest, and with nitrogen can put it further. Its conduction edge passes over up to as many empty levels that are spread over fewer than ten atoms.", "run_times": ["r²SCAN and HSE06 on the channel's crystal in our DFT code (8 atoms): 227 s on 16 vCPUs (AMD EPYC).", "melt, quench and vibrations of the glass with PET-MAD, 6 runs (125 atoms): 2,142 to 2,286 s each on 4 vCPUs (AMD EPYC).", "r²SCAN relaxation of the glass in our DFT code, 6 runs (125 atoms): 135 to 645 s each on 16 vCPUs (AMD EPYC, Intel Xeon).", "levels of the glass in our DFT code, once with HSE06 and twice with dielectric-dependent PBE0, 6 runs (125 atoms): 434 to 827 s each on 16 vCPUs (AMD EPYC).", "melt and quench of the insulator on the channel with PET-MAD, 10 runs (249 atoms): 678 to 1,497 s each on 16 vCPUs (AMD EPYC, Intel Xeon).", "r²SCAN relaxation of the stack in our DFT code, 10 runs (249 atoms): 292 to 657 s each on 16 vCPUs (AMD EPYC, Intel Xeon)."]}